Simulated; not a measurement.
{"formula": "Ba2GeBi5", "space_group": "I4mm", "property": "relaxed structure and formation energy", "method": {"name": "r²SCAN+rVV10", "program": "our DFT code"}, "notes": ["The values with spin–orbit coupling rest on a further run, with no atom moved. All the others leave it out. In our tests on six compounds, our DFT code and VASP differed by 0.01 eV per atom on average in the coupling's effect on the formation energy.", "The hull is built from a list of measured and predicted phases of these elements, in the same method. Most of those were relaxed by a learned potential and then loosely by DFT, which in a few left the potential's cell as it was.", "Without spin–orbit coupling, which lowers free atoms of Tl, Pb, Bi and Po, the cohesive energy is too high.", "The states at the Fermi level are averaged over about 0.1 eV.", "A label such as Bi1 counts that element's sites, in the structure's order.", "The formation energy is relative to bcc Ba, diamond Ge and rhombohedral Bi.", "Our list of phases has no other structure of this formula, so none was compared."], "caution": "Some of these results are doubtful; see the notes after them.", "values": {"formation_energy_eV_per_atom": -0.476, "energy_above_hull_meV_per_atom": 136, "cohesive_energy_eV_per_atom": 3.13, "band_gap_eV": 0.0, "states_at_fermi_level_per_eV_per_atom": 0.65, "unenhanced_sommerfeld_coefficient_mJ_per_K2_per_mol_of_atoms": 1.52, "density_g_per_cm3": 8.23, "volume_Å3_per_atom": 35.11, "magnetic_order": "none", "formation_energy_with_spin_orbit_eV_per_atom": -0.501, "band_gap_with_spin_orbit_eV": 0.0, "states_at_fermi_level_with_spin_orbit_per_eV_per_atom": 0.46, "dimensions_of_bonding": 3, "is_polar": true, "nearest_neighbours_Å": {"Ge–Bi": 2.87, "Ba–Bi": 3.69}, "neighbours": {"Ba": "10 Bi (4 at 3.69, 4 at 3.71 and 2 at 3.80 Å) and 2 Ge at 3.90 Å", "Ge": "5 Bi (1 at 2.87 and 4 at 3.13 Å) and 4 Ba at 3.90 Å", "Bi1": "1 Ge at 2.87 Å, 4 Bi at 3.29 Å and 4 Ba at 3.80 Å", "Bi2": "1 Ge at 3.13 Å, 3 Bi (2 at 3.25 and 1 at 3.29 Å) and 4 Ba (2 at 3.69 and 2 at 3.71 Å)"}, "lowest_mixture_of_other_formulas": [{"formula": "BaBi2", "space_group": "P2_1/m", "share_of_atoms": 0.75, "formation_energy_eV_per_atom": -0.817, "structure_is_by_analogy": true}, {"formula": "Bi", "share_of_atoms": 0.125}, {"formula": "Ge", "share_of_atoms": 0.125}], "energy_above_that_mixture_meV_per_atom": 136}, "structure": {"cell": {"a": 7.312, "c": 10.508}, "sites": [["Ba", "4b", 0, 0.5, 0], ["Ge", "2a", 0, 0, 0.1295], ["Bi", "2a", 0, 0, 0.4027], ["Bi", "8c", 0.2225, 0.2225, 0.7487]], "relaxed_in": "r²SCAN+rVV10", "before_relaxation": {"source": "a calculated one from the Alexandria database", "space_group": "I4mm", "cell": {"a": 7.335, "c": 10.559}, "sites": [["Ba", "4b", 0, 0.5, 0], ["Ge", "2a", 0, 0, 0.1256], ["Bi", "2a", 0, 0, 0.4286], ["Bi", "8c", 0.2279, 0.2279, 0.749]]}}, "notes_on_the_results": {"notes": ["DFT reaches this structure both by itself and after a learned potential has taken the relaxation's first steps. No distortion of lower symmetry was looked for, except any that an order of spins or orbitals brings, so the crystal may be unstable against one.", "No moments survive from a start with parallel spins.", "Spin–orbit coupling's change in the states at the Fermi level is so large that it may come from a sharp peak in the density of states, and is then unreliable."], "on_the_method": {"known_error": "On compounds with a large volume per atom in our tests, it missed measured formation enthalpies by 0.06 eV per atom and volumes by 1.7% on average. Its competing phases and elements may have used any of our builds. Put on one zero, their energies agreed within 0.13 meV per atom in nine of ten, but about one magnetic run in fifty ended in another state."}}, "run_times": {"relaxation_and_ground_state": ["The learned potential PET-MAD, first guess at the structure, which DFT may not use (8 atoms): 17 s on 4 vCPUs (Intel Xeon).", "Our DFT code, r²SCAN+rVV10 single point, 5 runs (8 atoms): from 8 s (3×3×3 k-mesh, spin-polarised) to 21 s (7×7×7 k-mesh) on 4 vCPUs, summing to 72 s.", "Our DFT code, r²SCAN+rVV10 relaxation, 2 runs (8 atoms): 12 s (5×5×5 k-mesh, 9 steps) and 19 s (7×7×7 k-mesh, 6 steps) on 16 vCPUs (AMD EPYC).", "Our DFT code, r²SCAN+rVV10 relaxation (8 atoms, 75 k-points, 4 steps): 16 s on 4 vCPUs (Intel Xeon).", "Our DFT code, r²SCAN+rVV10 single point with band energies (8 atoms, 200 k-points, bands at 94 k-points): 13 s on 16 vCPUs (AMD EPYC).", "Our DFT code, r²SCAN+rVV10 single point with density of states (8 atoms, 75 k-points, 600-point k-mesh for the density of states): 15 s on 4 vCPUs (AMD EPYC).", "Our DFT code, r²SCAN+rVV10+SOC single point with density of states (8 atoms, 75 k-points, 600-point k-mesh for the density of states): 22 s on 16 vCPUs (AMD EPYC).", "Together these used 26 vCPU-minutes."]}}